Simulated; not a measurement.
{"formula": "Sr2ZrO4", "space_group": "Pbam", "property": "band gap's change with temperature", "method": {"name": "the non-adiabatic theory of Allen, Heine and Cardona, with r²SCAN's electrons and harmonic phonons from displaced atoms in a supercell", "program": "VASP 6.6.1, with our DFT code for the Born charges and the electronic permittivity; UPET 0.3.1 for the learned potentials; phonopy 4.13.0 to test the phonons; and our own scripts for the force constants, the longest polar waves and Fröhlich's estimate", "known_error": "In our tests on tetrahedral group IV, III–V and II–VI semiconductors, 12 slopes near 300 K were typically 12% off measurement, mostly too gentle, and 15 zero-point shifts 40% off (most against the values in Miglio et al., arXiv:2011.12765), mostly too large in size, but other crystals may err far more: in LiH the method missed nearly all of the gap's measured fall from 0 to 300 K."}, "notes": ["Each shift, and each change of the cell, is from the static crystal, whose atoms are at rest. A band edge's shift is positive upward in energy. The edges' wave vectors are the ground state's, and a real or warm crystal may order its valleys otherwise. Excitons, spin–orbit coupling and the phonons' anharmonicity are left out.", "The phonons were calculated in one supercell, of 56 atoms and with one wave vector for its electrons, and interpolated to a mesh of 12×8×22, with a correction for longer polar waves.", "A broadening of the levels by 20 meV leaves the polar phonons' part of the slope unsure by about 20%, and usually too steep.", "Fröhlich's binding, αħω, is what the field of the polar phonons alone would give a carrier at its band edge, and is only for comparison. Its mass is the square of the mean of √m over directions and over the edge's bands, a polar phonon's energy from the edge.", "The remaining notes are on the crystal's structure and ground state.", "The gap in r²SCAN is typically 20 to 30% too narrow, by our tests."], "caution": "Some of these results are doubtful; see the notes after them.", "structure": {"cell": {"a": 6.052, "b": 10.252, "c": 3.381}, "sites": [["Sr", "4g", 0.0669, 0.3204, 0], ["Zr", "2b", 0, 0, 0.5], ["O", "4g", 0.2146, 0.0458, 0], ["O", "4h", 0.1322, 0.8139, 0.5]], "relaxed_in": "r²SCAN", "starting_structure": "a calculated one from the Open Quantum Materials Database"}, "values": {"slope_at_300_K_meV_per_K": null, "zero_point_shift_meV": null, "shift_at_300_K_meV": null, "change_from_0_to_300_K_meV": null, "band_gap_at_300_K_in_r²SCAN_eV": null, "by_vibrations_at_a_fixed_lattice": {"slope_at_300_K_meV_per_K": -0.68, "zero_point_shift_meV": -491, "shift_at_300_K_meV": -589}, "valence_edge_at_a_fixed_lattice": {"at": "Γ", "slope_at_300_K_meV_per_K": 0.41, "zero_point_shift_meV": 288, "shift_at_300_K_meV": 349}, "conduction_edge_at_a_fixed_lattice": {"at": "Γ", "slope_at_300_K_meV_per_K": -0.27, "zero_point_shift_meV": -203, "shift_at_300_K_meV": -240}, "frohlich_coupling": {"hole": 5.5, "electron": 2.9}, "frohlich_binding_meV": {"hole": 338, "electron": 180}, "frohlich_mass_m_e": {"hole": 2.9, "electron": 0.8}, "mean_electronic_permittivity": 3.8, "mean_static_permittivity": 24.5, "mean_polar_phonon_meV": 61, "mean_phonon_meV": 37, "rms_displacement_along_one_axis_pm": {"O": {"0 K": 5.6, "300 K": 8.0}, "Sr": {"0 K": 3.8, "300 K": 7.7}, "Zr": {"0 K": 3.5, "300 K": 7.5}}}, "ground_state": {"method": "r²SCAN", "program": "our DFT code", "energy_above_hull_meV_per_atom": 30, "band_gap_eV": 4.07, "magnetic_order": "none"}, "notes_on_the_results": {"notes": ["The crystal distorts, or has imaginary modes at rest or under a slight strain, in the learned potential PET-OMAD, which relaxes the structure in place of DFT.", "The thermal expansion is left out, since in the learned potential PET-MAD, which relaxes the structure in place of DFT, the crystal's phonons, averaged over its pulls and pushes, have an imaginary mode of 33i cm⁻¹.", "It may be unstable, or turn so under a slight strain, but a potential can also invent such a mode.", "Without the expansion there are no totals, and the values at a fixed lattice aren't those of a real crystal.", "Halving that mesh moves the shifts at 0 and 300 K by 19 and 0 meV, and the slope by 0.06 meV/K.", "A hole couples so strongly that it may well trap itself, which this theory leaves out.", "In VASP's runs for the vibrations, the gap between the wave vectors of the ground state's edges is 4.07 eV before any shift.", "The remaining notes are on the crystal's structure and ground state.", "Another structure of this formula, one built by analogy in space group P4_2/ncm, lies 15 meV per atom below the crystal."]}, "run_times": {"this_property": ["Our DFT code, r²SCAN single point (14 atoms, 48 k-points): 11 s on 4 vCPUs (AMD EPYC).", "Our DFT code, r²SCAN DFPT permittivity and Born charges with their ground state (14 atoms, 48 k-points, further k-points of its own for the field's response): 9 s on 16 vCPUs (AMD EPYC).", "The learned potential PET-OMAD, relaxation, and quasi-harmonic phonons in supercells (14-atom unit cell): 2.1 min on 4 vCPUs (AMD EPYC).", "The learned potential PET-MAD, relaxation, and quasi-harmonic phonons in supercells (14-atom unit cell): 4.3 min on 4 vCPUs (AMD EPYC).", "Our DFT code, r²SCAN single point with band energies, 3 runs (14 atoms, 48 k-points): from 5 s (bands at 11 k-points) to 9 s (bands at 14 k-points) on 4 vCPUs (AMD EPYC), summing to 20 s."]}}